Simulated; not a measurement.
{"formula": "Li2PbTa2O7", "space_group": "I4/mmm", "property": "elastic stiffness", "method": {"name": "r²SCAN, from the stresses under strains of about 1% with the atoms relaxed, at 0 K", "program": "dft", "known_error": "In our tests of r²SCAN on semiconductors and insulators without moments, the bulk modulus was typically 6% from the measured one (167 crystals), and the shear modulus 4%, mostly too high (57)."}, "notes": ["The constants are the independent ones, in Voigt's notation, with x along a and y in the plane of a and b.", "The first three moduli are a polycrystal's, as Hill's means of Reuss's and Voigt's bounds, and they give the sound speeds and the Debye temperature. The hydrostatic bulk modulus is a single crystal's, in the limit of zero pressure. The minimum conductivity is Cahill's estimate of what vibrations alone would carry in the same solid fully disordered, at high temperature, and isn't the crystal's.", "An elastically stable crystal can still have unstable vibrations.", "The values leave out spin–orbit coupling.", "The remaining notes are on the crystal's structure and ground state.", "The gap in r²SCAN is typically 20 to 30% too narrow, by our tests."], "caution": "Some of these results are doubtful; see the notes after them.", "structure": {"cell": {"a": 3.962, "c": 18.166}, "sites": [["Li", "4d", 0, 0.5, 0.25], ["Pb", "2a", 0, 0, 0], ["Ta", "4e", 0, 0, 0.3831], ["O", "2b", 0, 0, 0.5], ["O", "4e", 0, 0, 0.2804], ["O", "8g", 0, 0.5, 0.1079]], "relaxed_in": "r²SCAN", "starting_structure": "a calculated one, made by putting other elements into a structure from the Materials Project or the Crystallography Open Database and relaxing it with the learned potential PET-OMat"}, "values": {"bulk_modulus_GPa": 120, "shear_modulus_GPa": 82.0, "young_modulus_GPa": 200, "poisson_ratio": 0.22, "elastically_stable": true, "elastic_constants_GPa": {"C11": 359, "C12": 105, "C13": 70.0, "C33": 99.9, "C44": 84.2, "C66": 87.2}, "density_g_per_cm3": 8.09, "hydrostatic_bulk_modulus_GPa": 95.2, "bulk_modulus_bounds_GPa": [95.2, 145], "shear_modulus_bounds_GPa": [74.7, 89.3], "universal_anisotropy_index": 1.5, "bulk_over_shear_modulus": 1.47, "young_moduli_along_x_y_z_GPa": [299, 299, 78.8], "linear_compressibilities_along_x_y_z_per_TPa": [0.82, 0.82, 8.86], "longitudinal_sound_speed_km_per_s": 5.32, "transverse_sound_speed_km_per_s": 3.18, "mean_sound_speed_km_per_s": 3.52, "debye_temperature_K": 460, "minimum_lattice_thermal_conductivity_W_per_m_K": 1.2}, "ground_state": {"method": "r²SCAN", "program": "dft", "energy_above_hull_meV_per_atom": 25, "magnetic_order": "none"}, "notes_on_the_results": {"notes": ["The crystal is so anisotropic that its polycrystal's bulk modulus, and what follows from that, is only a rough guide."]}, "run_times": {"this_property": ["r²SCAN relaxation in a fixed cell for the elastic constants, 2 runs (12 atoms, 128 k-points, 6 steps): 11 to 12 s each on 16 vCPUs (Intel Xeon).", "r²SCAN relaxation in a fixed cell for the elastic constants, 3 runs (12 atoms, 128 k-points): from 28 s (4 steps) to 31 s (5 steps) on 4 vCPUs (Intel Xeon), summing to 89 s.", "Together these used 12 vCPU-minutes."]}}